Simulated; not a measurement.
{"formula": "HgCd2S3", "space_group": "Cc", "property": "point defect", "of": {"defect": "S on Cd's site", "site": ["Cd", "4a", 0.0001, 0.25, 0.5002]}, "method": {"name": "HSE06 supercell at one k-point, with the atoms held where r²SCAN+rVV10 left them after a search in PBEsol, and corrected for its size", "program": "VASP 6.6.1, with our DFT code for the band gap and the permittivities, and pydefect 0.10.1 for the correction", "known_error": "This sort of defect wasn't checked systematically, but donors' levels deeper than 0.1 eV were 0.3 eV from measured ones on average, and anion vacancies' 0.5 eV."}, "notes": ["Charges from +4 to 0 were calculated, in a supercell of 48 atoms whose images lie 11.0 Å apart. There, at one mean-value k-point, away from Γ, VASP relaxed 17 defect structures with PBEsol, and then, with r²SCAN+rVV10, the best at each charge that the defect held. A relaxation stops, often at its first step in the second functional, once it is predicted to gain under 4 meV more in the first or 8 meV in the second, and that gain is counted. One that runs out of steps may have up to 50 meV left. The size correction (after Kumagai and Oba) uses a static permittivity of 11.8 to 12.6 by axis. Of two sites it is on the one that is lowest at a charge of +4, by 0.01 eV in PBEsol. Its other charges were started only there, and on another site its levels may differ.", "VASP then ran HSE06 on three of the defect's structures and on the perfect cell, with the atoms held. Those are the states that were stable in r²SCAN or might become so, and the hybrid hasn't tested any other charge. The valence-band top is the perfect cell's highest level, moved by r²SCAN's step from its k-point to the true top, and the gap of 1.5 eV is HSE06's by our DFT code. These values leave out spin–orbit coupling, which hardly changes the ground state's gap.", "The remaining notes are on the crystal's structure and ground state.", "Without spin–orbit coupling, a narrow gap in r²SCAN+rVV10 of a compound of Sb, Te, Hg or Tl can be too wide as well as too narrow."], "caution": "Some of these results are doubtful; see the notes after them.", "values": {"host_band_gap_eV": 1.52, "stable_charges": [2, 1, 0], "further_charges_may_be_stable": true, "transition_levels": [{"charges": "+2/+1", "above_valence_band_eV": 0.16, "below_conduction_band_eV": 1.36}, {"charges": "+1/0", "above_valence_band_eV": 0.79, "below_conduction_band_eV": 0.74}]}, "structure": {"cell": {"a": 7.182, "b": 12.436, "c": 7.188, "beta": 109.53}, "sites": [["Hg", "4a", 0, 0.0841, 0], ["Cd", "4a", 0.0001, 0.25, 0.5002], ["Cd", "4a", 0.4985, 0.0829, 0.5002], ["S", "4a", 0.3729, 0.4159, 0.123], ["S", "4a", 0.3739, 0.2483, 0.6266], ["S", "4a", 0.3774, 0.0837, 0.1266]], "relaxed_in": "r²SCAN+rVV10", "starting_structure": "a calculated one from the Alexandria database"}, "ground_state": {"method": "r²SCAN+rVV10", "program": "our DFT code", "energy_above_hull_meV_per_atom": 18, "magnetic_order": "none"}, "notes_on_the_results": {"notes": ["As the Fermi level rises through the gap, the defect's charge goes from +2 to +1, then 0. (+2/+1) lies 0.16 eV above the valence-band top and 1.36 eV below the conduction-band bottom. (+1/0) lies 0.79 eV above the valence-band top and 0.74 eV below the conduction-band bottom. No negative state was found to be stable in the gap.", "Counting from the valence-band top, the study from r²SCAN+rVV10's energies, in the same gap, has (+2/+1) at 0.23 eV; (+1/0) at 0.78 eV.", "At a charge of +2, it has 3 S at 1.98 to 2.72 Å, where Cd had 4 S at 2.53 Å (of which 1 S is now 2.75 Å away), and lies 0.3 Å off the site. At a charge of +1, with one unpaired electron and 43% of the atoms' spin on one S, it has 2 S at 2.01 to 2.11 Å, where Cd had 4 S at 2.53 Å (of which 2 S are now 2.94 Å away), and lies 0.6 Å off the site. At a charge of 0, it has 2 S at 2.08 to 2.16 Å, where Cd had 4 S at 2.53 Å (of which 2 S are now 2.88 to 3.28 Å away), and lies 0.9 Å off the site.", "No run was made at a negative charge, since the search stops where PBEsol shows no level of the defect's own for more electrons, so such a state isn't ruled out. That near the valence-band top, and at so high a charge, (+2/+1) may not lie in the gap at all, given the error of the correction for the cell's size.", "Places off the site weren't searched at a charge of +4, and so small an ion may lie lower at one. Only the nearest neighbours are listed, so longer bonds may be left out."]}, "run_times": {"this_property": ["Our DFT code, r²SCAN single point, 2 runs (12 atoms): 10 s (32 k-points) and 32 s (135 k-points) on 4 vCPUs (AMD EPYC).", "Our DFT code, r²SCAN single point with band energies (12 atoms, 84 k-points, bands at 150 k-points): 22 s on 16 vCPUs (AMD EPYC).", "Our DFT code, r²SCAN single point with band energies, 2 runs (12 atoms): 18 s (4×4×4 k-mesh, bands at 4 k-points) and 33 s (84 k-points, bands at 5 k-points) on 4 vCPUs (AMD EPYC).", "Our DFT code, HSE06 single point (12 atoms, 63 k-points): 2.4 min on 16 vCPUs (AMD EPYC).", "Our DFT code, r²SCAN DFPT Γ-point phonons, permittivity and Born charges with their ground state (12 atoms, 84 k-points, 288-point k-mesh for the density and further k-points of its own for the field's response): 5.0 min on 16 vCPUs (AMD EPYC).", "pydefect, finite-size charge corrections, 16 runs: 2 to 3 s each on 4 vCPUs, summing to 38 s.", "Its runs, timed or not, include those on the perfect crystal, and the semilocal search for the defect's structures."]}}